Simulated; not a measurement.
{"formula": "DyPdZn", "space_group": "P-62m", "property": "surface energy and work function", "of": {"face": "(1 0 -1 0)", "terminations": ["DyPdZn, with Zn at 1.57 Å beneath it as cut", "Zn, with Pd at 0.52 Å beneath it as cut"]}, "method": {"name": "r²SCAN on a slab", "program": "our DFT code", "known_error": "In our r²SCAN tests, work functions were 0.2 eV too low on average and up to 0.7 (37 faces of 16 crystals), and five elements' mean surface energies within 21% of measurement; compounds' are untested."}, "notes": ["The surface stress is rough: in our test on one face of a metal, it went from 0.8 to 1.9 N/m with the mesh and the thickness.", "The slab's two sides differ, so its energy and stress are their means, and any pair of numbers is in the order of the terminations.", "The slab is bare and stoichiometric. A learned potential (PET-OMat) chose its cut and starting positions, from which r²SCAN relaxed it, with its middle held. A reconstruction may have been missed, and no other thickness was tried.", "The remaining notes are on the crystal's structure and ground state.", "A real form can lie above another if it is made at high pressure or temperature. DFT can also misrank two forms, as r²SCAN puts rutile above anatase, and hcp Co above bcc.", "Dy is calculated as trivalent, with its 4f electrons held in the core, so their moment and levels are left out. Its PAW file is pslibrary's, regenerated with an added f projector that was set by agreement with VASP."], "caution": "The crystal's structure or ground state is in some doubt; see the notes after the results.", "values": {"mean_surface_energy_J_per_m2": 1.32, "work_function_eV": [3.39, 3.96], "mean_tensile_surface_stress_averaged_over_directions_N_per_m": 0.4, "outer_atoms_move_out_from_slab_middle_A": [{"Dy": -0.12, "Pd": -0.14, "Zn": -0.09}, {"Zn": -0.15}]}, "structure": {"cell": {"a": 7.238, "c": 3.823}, "sites": [["Dy", "3f", 0.4054, 0, 0], ["Pd", "1a", 0, 0, 0], ["Pd", "2d", "1/3", "2/3", 0.5], ["Zn", "3g", 0.7502, 0, 0.5]], "relaxed_in": "r²SCAN", "starting_structure": "a calculated one from the Materials Project", "slab": {"atoms": 18, "thickness_A": 12.5, "surface_cell": {"a": 3.82, "b": 7.24, "gamma": 90.0}}}, "ground_state": {"method": "r²SCAN", "program": "our DFT code", "energy_above_hull_meV_per_atom": 12, "magnetic_order_without_4f_moments": "none"}, "notes_on_the_results": {"notes": ["The cut breaks 14.5 Dy–Zn (3.20 Å), 10.8 Dy–Pd (2.91 to 2.93 Å), 10.8 Pd–Zn (2.63 to 2.76 Å) and 7.2 Zn–Zn (3.13 Å) bonds per nm², for the two new faces together.", "Another cut of this face gives 1.32 J/m², as the mean of its two sides.", "The remaining notes are on the crystal's structure and ground state.", "The crystal lies 12 meV per atom above another structure of this formula, one built by analogy with a form of YPdZn, in space group Pnma."]}, "run_times": {"this_property": ["The learned potential PET-OMat, first guess at the structure, which DFT may not use (9 atoms): 14 s on 4 vCPUs (AMD EPYC).", "The learned potential PET-OMat, screening and relaxations of candidate slabs, 3 runs (at most 112 atoms): from 27 s (1 face) to 5.1 min (10 faces) on 16 vCPUs (AMD EPYC), summing to 6.4 min.", "Our DFT code, r²SCAN relaxation in a fixed cell, 4 runs (cell with vacuum): from 27 s (27 atoms, 25 k-points, 5 steps) to 83 s (36 atoms, 30 k-points, 4 steps) on 16 vCPUs (AMD EPYC), summing to 3.0 min.", "Our DFT code, r²SCAN single point, 5 runs: from 31 s (27 atoms, 64 k-points, cell with vacuum) to 95 s (36 atoms, 60 k-points, cell with vacuum) on 16 vCPUs (AMD EPYC), summing to 4.9 min.", "Our DFT code, r²SCAN single point, 3 runs (9 atoms): from 37 s (1,088 k-points) to 2.4 min (1,225 k-points) on 4 vCPUs (AMD EPYC), summing to 5.3 min.", "Together these used 4.2 vCPU-hours.", "These runs were for 4 cuts of its faces together."]}}